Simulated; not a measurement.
{"formula": "TiV2", "space_group": "I4/mmm", "property": "magnetic ordering temperature, exchange couplings and magnons", "method": {"name": "r²SCAN linear response, with a classical Monte Carlo", "program": "The DFT code and UppASD 6.0.2"}, "notes": ["The spins are turned slightly, with all the electrons free to relax, and the energy is mapped on E = −Σ J e·e over pairs of unit vectors, so a positive J favours parallel spins.", "The response is on a k-mesh of 972 points, with 72 empty bands and a smearing of 0.1 eV.", "The model leaves out anisotropy, which can hold a collinear order against a small gain.", "The Curie–Weiss temperature is much rougher than an ordering temperature, and can have the wrong sign where couplings compete.", "A coupling's neighbours are the number of such pairs that an atom of its first site has, on average.", "The remaining notes are on the crystal's structure and ground state.", "r²SCAN can give a metal moments that are too large, or that the real one lacks, and can choose the wrong order.", "r²SCAN's large moments on V made several metals' volumes over 5% too large in our tests."], "caution": "Some of these results are doubtful; see the notes after them.", "structure": {"cell": {"a": 3.118, "c": 9.501}, "sites": [["Ti", "2a", 0, 0, 0], ["V", "4e", 0, 0, 0.3306]], "relaxed_in": "r²SCAN", "starting_structure": "a calculated one from the Alexandria database"}, "values": {"neel_temperature_K": null, "mean_field_temperature_K": null, "curie_weiss_temperature_K": -1130, "model_keeps_the_order": false, "magnon_bandwidth_meV": null, "mean_spins_with_what_they_induce_μB": {"V": 2.19}, "chief_couplings": [{"pair": "V–V", "distance_Å": 2.68, "neighbours": 2, "spins": "parallel", "J_meV": -52.9}, {"pair": "V–V", "distance_Å": 2.68, "neighbours": 2, "spins": "opposed", "J_meV": -14.4}, {"pair": "V–V", "distance_Å": 3.12, "neighbours": 4, "spins": "opposed", "J_meV": -61.7}, {"pair": "V–V", "distance_Å": 3.22, "neighbours": 1, "spins": "opposed", "J_meV": -54.5}, {"pair": "V–V", "distance_Å": 4.41, "neighbours": 2, "spins": "parallel", "J_meV": 9.7}, {"pair": "V–V", "distance_Å": 4.41, "neighbours": 2, "spins": "parallel", "J_meV": -1.3}, {"pair": "V–V", "distance_Å": 4.48, "neighbours": 4, "spins": "parallel", "J_meV": 10.5}, {"pair": "V–V", "distance_Å": 5.16, "neighbours": 4, "spins": "parallel", "J_meV": 6.8}, {"pair": "V–V", "distance_Å": 5.16, "neighbours": 4, "spins": "opposed", "J_meV": 3.7}, {"pair": "V–V", "distance_Å": 5.24, "neighbours": 8, "spins": "half opposed", "J_meV": 5.1}]}, "ground_state": {"method": "r²SCAN", "program": "dft", "energy_above_hull_meV_per_atom": 0, "magnetic_order": "antiferromagnetic"}, "notes_on_the_results": {"notes": ["With all its spins parallel, the crystal lies 99 meV per spin above this order in r²SCAN, which is far less than in the model. So its spins don't follow the model, and none of these values can be relied on.", "In this calculation it is a metal.", "All of one atom's couplings add up to: V +252 meV. In such a sum each counts as positive where it favours this order. The model fades them out between 7 and 14 Å, and each sum is of the faded ones, though the chief couplings are given whole. Pairs that the crystal's symmetry relates have different couplings in this order, which no Heisenberg model on a rigid lattice would give. One cause may be that the order strains the cell, so that the pairs' lengths differ from those listed by up to 0.05 Å. The couplings are therefore averaged, and then add up to: V +320 meV. In the model, parallel spins lie 306 meV per spin above this order, with the structure held.", "Cooled in UppASD, the model ends in another collinear order, 13 meV per spin below this order. That gain is 7.4% of the cooled state's energy. In that state the V–V pairs at 2.68 Å that are opposed in this order have a mean cosine of 0.00, and the V–V pairs at 2.68 Å that are parallel in this order have a mean cosine of 0.00. That is for the averaged couplings. With those that were calculated, a small turn lowers this order's energy markedly, so a canted state or another order may lie lower.", "In a classical Monte Carlo (UppASD) the cooled state orders at 855 K, against 1340 K in mean field. Since that state isn't the collinear order that was calculated, neither of its temperatures is given as a value. Couplings from small turns may not hold so far from the calculated order, so they suggest only that turning some spins would lower it.", "The remaining notes are on the crystal's structure and ground state.", "In its magnetic order, a distortion strains the crystal by up to 1.7%, which is averaged out in the structure that is given."]}, "run_times": {"this_property": ["r²SCAN single point (6 atoms, 144 k-points, spin-polarised, light settings): 9 s on 4 vCPUs (AMD EPYC).", "r²SCAN single point with exchange couplings (6 atoms, 972 k-points, spin-polarised): 20 min on 16 vCPUs (AMD EPYC).", "UppASD, classical Heisenberg Monte Carlo temperature scan with the model's ground state (4 spins and 978 couplings per cell, supercells of some thousands of spins): 36 s on 16 vCPUs (AMD EPYC).", "Together these used 5.6 vCPU-hours."]}}